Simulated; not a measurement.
{"formula": "PbSe", "space_group": "Fm-3m", "property": "thermal expansion", "method": {"name": "the quasi-harmonic approximation to first order (Grüneisen's relation), by finite displacements in r²SCAN+rVV10", "program": "The DFT code for the forces and stresses, with our own scripts for the phonons and their sums", "known_error": "In our test of r²SCAN on 31 insulators without moments, mostly simple and all bonded in three dimensions, the mean coefficient near 300 K was typically 9% from the measured one, and nine in ten were within 20%."}, "notes": ["The phonons are frozen waves at 12 special wavevectors, in supercells of up to 12 atoms, with the crystal pulled and pushed by up to 0.8%.", "The modes and the stiffness are kept as at 0 K, so above 300 K a real crystal's coefficient usually rises further than these do.", "In our test, a finer set of wavevectors typically moved the Grüneisen parameter of a group of modes by under 0.1, but by up to 0.4, and its mean frequency by up to 6%.", "Left out are defects, melting and other changes of phase, and any anharmonicity beyond the modes' shift with strain.", "A mean coefficient is over the directions, and at one temperature unless a range is named. The bulk moduli are Reuss's bound. Those at 0 and 300 K are the static lattice's at those temperatures' volumes, so they have only the softening that comes from swelling. The modes are grouped by frequency, and their Grüneisen parameters are weighted by heat capacity. Those, the thermal pressures and any compliances are at the volume of 0 K with zero-point motion, and the mean coefficient is the thermal pressure over three times the modulus there.", "The vibrations are calculated without spin–orbit coupling, which can shift them with such heavy atoms.", "The remaining notes are on the crystal's structure and ground state.", "Without spin–orbit coupling, the gap in r²SCAN+rVV10 of a compound of Pb, Bi or Po can be far wider than the real one, as it is in PbTe and Bi₂Te₃.", "With spin–orbit coupling a gap in r²SCAN+rVV10 is usually too narrow, so it needn't be nearer the real one than the gap without."], "values": {"mean_linear_expansion_at_300_K_1e-6_per_K": 20, "mean_linear_expansion_by_temperature_1e-6_per_K": {"100 K": 18.4, "200 K": 20, "300 K": 20, "400 K": 20, "500 K": 20, "700 K": 21, "1000 K": null, "1300 K": null}, "mean_linear_expansion_from_300_to_1000_K_1e-6_per_K": null, "fully_quasi_harmonic_expansion_at_300_K_1e-6_per_K": null, "mean_gruneisen_parameter_at_300_K": 2.33, "mean_frequency_by_third_of_the_modes_cm-1": {"lowest": 43, "middle": null, "highest": 124}, "gruneisen_parameter_by_third_of_the_modes": {"lowest": 2.2, "middle": 2.9, "highest": 1.9}, "part_of_mean_expansion_by_third_of_the_modes_1e-6_per_K": {"lowest": 6.6, "middle": 8.4, "highest": 5.4}, "thermal_pressure_at_300_K_MPa_per_K": 3.3, "zero_point_swelling_percent_of_volume": 0.35, "volume_at_300_K_Å3_per_atom": 29.49, "density_at_300_K_g_per_cm3": 8.06, "static_bulk_modulus_GPa": 54, "bulk_modulus_at_0_K_GPa": 54, "bulk_modulus_at_300_K_GPa": 51, "heat_capacity_at_constant_pressure_at_300_K_J_per_K_mol_atoms": 25.6, "specific_heat_at_300_K_J_per_g_K": 0.179}, "measured": ["The measured bulk modulus is 47.9 GPa, at 298 K, by neutron diffraction under pressure, on a powder (Knight et al., 2022).", "Another published value of the bulk modulus is 54.1 GPa, at 300 K (quoted by Zhang et al., Physical Review B, 2009).", "The measured heat capacity is 25.1 J/(K·mol of atoms), at 298 K (quoted by the CRC Handbook of Chemistry and Physics, 2000).", "The measured linear thermal expansion is 19.4 × 10⁻⁶/K, at room temperature (quoted by Shi et al., Applied Physics Letters, 2000).", "The measured Grüneisen parameter is 2, at 298 K, by neutron diffraction, on a powder (Knight et al., Materials Advances, 2022).", "Measured: Grüneisen parameter 1.65 (NaCl type).", "Measured: bulk modulus 54 GPa (clausthalite).", "Measured: bulk modulus 48.5 GPa.", "Measured: bulk modulus 50 GPa.", "Measured: density 8.15 g/cm³ (cubic).", "Measured: density 8.274 g/cm³ (NaCl type, 300 K).", "Measured: density 8.3 g/cm³ (rock salt, 300 K).", "Measured: heat capacity 50.2 J/(mol K) (cubic, 298 K).", "Measured: heat capacity 50 J/(mol K) (rock salt, ceramic, 295 K, PPMS calorimetry).", "Measured: heat capacity 50 J/(mol K) (cubic, single crystal).", "Measured: linear thermal expansion coefficient 19.4 10⁻⁶/K (cubic, 300 K).", "Measured: linear thermal expansion coefficient 19 10⁻⁶/K (298 K).", "Measured: linear thermal expansion coefficient 19 10⁻⁶/K (rock-salt, 300 K).", "Measured: volume 28.67 Å³/atom (298 K, diffraction).", "Measured: volume 28.71 Å³/atom (diffraction)."], "structure": {"cell": {"a": 6.14}, "sites": [["Pb", "4a", 0, 0, 0], ["Se", "4b", 0.5, 0.5, 0.5]], "relaxed_in": "r²SCAN+rVV10", "starting_structure": "a measured one from the Crystallography Open Database"}, "ground_state": {"method": "r²SCAN+rVV10", "program": "dft", "energy_above_hull_meV_per_atom": 0, "magnetic_order": "none"}, "notes_on_the_results": {"notes": ["The wavevectors were chosen by the learned potentials PET-OMAD and PET-MAD, which give 23.1 and 31.4 × 10⁻⁶/K for the mean coefficient, on structures that the potentials relaxed and DFT didn't. In our tests such a set typically missed a denser one's mean coefficient by 1%, and one time in ten by 4%.", "By 1000 K its mean length has changed by over 1.7%, beyond which this first-order theory isn't trusted. At face value, and if the crystal stays solid, its mean coefficients in 10⁻⁶/K are 20.6 at 1000 K, 20.6 at 1300 K and an average of 20.6 from 300 to 1000 K, none of which is counted as a result.", "The full quasi-harmonic approximation, which lets the crystal soften as it swells, gives 24.2 × 10⁻⁶/K, which differs by over 15%, and so isn't counted as a result. In our test on alkali halides it was 30 to 60% above measurement in PBEsol, and 10 to 25% in r²SCAN, while the first-order value was within 10% in both.", "The middle third of the modes may lie on both sides of a gap in the spectrum, and so has no mean frequency.", "No mode at these wavevectors has a negative Grüneisen parameter.", "In DFT the crystal passes our test of stability at the wavevectors that give these numbers, near the volume that zero-point motion gives it. It is stable throughout the zone in the learned potentials PET-OMAD, PET-MAD and PET-OMat, on structures that the potentials relaxed and DFT didn't.", "A separate calculation of its harmonic spectrum, by frozen waves, found no imaginary mode at its own wavevectors.", "The remaining notes are on the crystal's structure and ground state.", "An estimate puts this formula's other structure higher. It rests on a stored DFT result in the DFT code's r²SCAN+rVV10."]}, "run_times": {"this_property": ["The learned potential PET-OMAD, relaxation, and quasi-harmonic phonons in supercells (2-atom unit cell): 22 s on 4 vCPUs (AMD EPYC).", "The learned potential PET-MAD, relaxation, and quasi-harmonic phonons in supercells (2-atom unit cell): 27 s on 4 vCPUs (AMD EPYC).", "The learned potential PET-OMat, relaxation, and quasi-harmonic phonons in supercells (2-atom unit cell): 24 s on 4 vCPUs (AMD EPYC).", "r²SCAN+rVV10 single point, 10 runs: from 4 s (2 atoms, 1,024 k-points) to 38 s (4 atoms, 420 k-points) on 4 vCPUs (Intel Xeon), summing to 2.8 min.", "r²SCAN+rVV10 single point, 34 runs: from 24 s (4 atoms, 500 k-points) to 6.0 min (12 atoms, 160 k-points) on 16 vCPUs (Intel Xeon), summing to 80 min.", "Together these used 22 vCPU-hours."]}}